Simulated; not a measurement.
{"formula": "CuTe3", "space_group": "R-3m", "property": "orbital make-up of the electronic states", "method": {"name": "r²SCAN+rVV10, with Löwdin's projections of the states", "program": "our DFT code", "known_error": "In our tests on 61 crystals, our DFT code and VASP agreed within 0.05 eV on a centre and 1 point on a share nine times in ten, but another choice of orbitals often changes a share by 10 to 60% of itself, and typically moves a centre by 0.1 eV, or by 0.3 for an early metal's d and 0.7 for a metal's p."}, "notes": ["Our DFT code projects the states on free atoms' orbitals, made orthogonal by Löwdin's method, and our own script averages over energy, so counts and shares are approximate.", "A shell's centre is the mean energy of the middle 80% of its filled states, over all its element's atoms, and its marks are the means around their 10% and 90% points. Its count includes its share of the bonds, so a formally empty shell has one too.", "Energies are from the Fermi level, and states are counted down to −12 eV, or −17 for Te 5s and Te 5p. A shell may have gaps between its marks, so its centre is a mean and needn't be a level. Weight in a distant band can pull a mark far out, and the centre too.", "Densities of states are of both spins, and are converged to about 5%, except beside narrow peaks and in dips. Those at the Fermi level are averaged over about 0.1 eV, so beside a steep edge they take in its tail.", "The rest of the states lies in shells that aren't named, such as most elements' outer s, or in no orbital, as between the atoms. Most metals' empty p shells aren't projected on, so their neighbours' counts and shares take in part of that weight.", "These states are calculated without spin–orbit coupling, which would split Te 5p."], "structure": {"cell": {"a": 4.014, "c": 21.535}, "sites": [["Cu", "3a", 0, 0, 0], ["Te", "3b", 0, 0, 0.5], ["Te", "6c", 0, 0, 0.2684]], "relaxed_in": "r²SCAN+rVV10", "starting_structure": "a calculated one from the Alexandria database"}, "values": {"filled_shells": {"Cu 3d": {"electrons_per_atom": 9.7, "centre_eV": -3.22, "lower_mark_eV": -4.2, "upper_mark_eV": -2.2}, "Te 5s": {"electrons_per_atom": 1.9, "centre_eV": -11.52, "lower_mark_eV": -13.2, "upper_mark_eV": -6.5}, "Te 5p": {"electrons_per_atom": 4.1, "centre_eV": -3.34, "lower_mark_eV": -6.4, "upper_mark_eV": -0.7}}, "states_at_the_fermi_level_per_eV_per_atom": 0.49, "mean_states_per_eV_per_atom_in_ranges_from_the_fermi_level": {"−1.5 to 0 eV": 0.58, "−0.3 to 0 eV": 0.54, "0 to 0.3 eV": 0.46, "0 to 1.5 eV": 0.53}, "shares_at_the_fermi_level_percent": {"Te 5p": 82, "Cu 3d": 7, "Te 5s": 4, "the rest": 7}, "states_at_the_fermi_level_per_eV_per_atom_of_its_element": {"Cu 3d": 0.13, "Te 5s": 0.026, "Te 5p": 0.54}}, "ground_state": {"method": "r²SCAN+rVV10", "program": "our DFT code", "energy_above_hull_meV_per_atom": 87, "magnetic_order": "none"}, "notes_on_the_results": {"notes": ["Within 1.5 eV of the Fermi level the density of states, per eV and atom and averaged over about 0.1 eV, is highest (0.65) at the lower end of that range. Within 1.5 eV of the Fermi level it is lowest (0.44) at +0.20 eV."]}, "run_times": {"this_property": ["Our DFT code, r²SCAN+rVV10 single point with density of states (4 atoms, 10×10×10 k-mesh, 19×19×19 k-mesh for the density of states): 19 s on 16 vCPUs (AMD EPYC)."]}}